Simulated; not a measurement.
{"formula": "Ca5Ag3", "space_group": "P6_3/mcm", "property": "plasma frequency and Fermi velocity", "method": {"name": "r²SCAN", "program": "The DFT code and BoltzTraP2 26.3.1", "known_error": "In our tests on 28 metals, its plasma frequencies missed the measured ones by 13% in the median and were mostly too high, most of all in the magnets Fe and FeSn, at 1.7 and 2.6 times the measured."}, "notes": ["BoltzTraP2 interpolated the bands from 1700 irreducible k-points. The sums over the Fermi surface are at 300 K, without spin–orbit coupling. The plasma frequency is Drude's, unscreened. All electrons are taken to have one mean free path λ, which isn't calculated. Correlations that make electrons heavier are left out."], "structure": {"cell": {"a": 9.045, "c": 6.703}, "sites": [["Ca", "4d", "1/3", "2/3", 0], ["Ca", "6g", 0.255, 0, 0.25], ["Ag", "6g", 0.606, 0, 0.25]], "relaxed_in": "r²SCAN", "starting_structure": "a calculated one from the Alexandria database"}, "values": {"plasma_frequency_eV": 3.17, "rms_fermi_velocity_1e5_m_per_s": 4.5, "resistivity_times_mean_free_path_1e-16_ohm_m2": 23.9, "lowest_plasma_frequency_eV": 3.1, "highest_plasma_frequency_eV": 3.32, "resistivity_times_mean_free_path_along_best_axis_1e-16_ohm_m2": 21.2, "resistivity_times_mean_free_path_along_worst_axis_1e-16_ohm_m2": 25.5}, "ground_state": {"method": "r²SCAN", "program": "dft", "energy_above_hull_meV_per_atom": 34, "magnetic_order": "none"}, "notes_on_the_results": {"notes": ["The plasma frequency is 3.10 eV in the ab plane and 3.32 along c, with a root mean square of 3.17. On their own k-mesh, these sums have 0.56 states per eV and atom at the Fermi level.", "The resistivity times λ is 25.5 × 10⁻¹⁶ Ω m² in the ab plane and 21.2 along c, with a harmonic mean of 23.9.", "The remaining notes are on the crystal's structure and ground state.", "The crystal lies 34 meV per atom above another structure of this formula, a measured one (COD 1509954) in space group I4/mcm."]}, "run_times": {"this_property": ["r²SCAN single point with band energies, 12 runs (16 atoms, 150 k-points): from 8 s (bands at 20 k-points) to 2.1 min (bands at 850 k-points) on 16 vCPUs, summing to 11 min.", "BoltzTraP2, band interpolation and Boltzmann transport, 6 runs (16 atoms, 9 bands): from 3 s (20 irreducible k-points) to 38 s (1,700 irreducible k-points) on 4 vCPUs (AMD EPYC), summing to 65 s.", "Together these used 3.1 vCPU-hours."]}}